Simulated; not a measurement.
{"series": "A free film of polar orthorhombic (Pca2₁) ZrO2 with (100) faces, 6 layers of cations thick, in a 1×2 cell, at its crystal's own lattice, bare, doped with 1 × (a dopant's neutral group) in the cell", "what_changes": "the dopant", "about": "These values are gathered from the members' own records, and the series may have further members that aren't given here. A pair of members is compared in the methods that have both. The methods disagree on it if two put it in opposite orders, each by more than any stated margin, and it's otherwise too close to tell if one is within that margin. Signs are counted likewise. A percentage is null where the mean size is within the margin. Agreement between methods doesn't show that they're right.", "quantities": [{"quantity": "the segregation energy from the middle to the top layer, in eV for each atom of the first-named dopant", "methods_and_checks": ["Single points, in VASP unless another code is named, on r²SCAN+rVV10 structures that the learned potential PET-MAD searched, at 0 K with static nuclei. One-shot HSE06 is HSE06's energy and levels on r²SCAN+rVV10's orbitals, without self-consistency. Each member is in the lowest form that was found to keep its phase and its dopants' depth, and their sites in those needn't be alike. r²SCAN+rVV10's segregation energies, against 4 estimated from annealed surfaces (Y in ZrO2 and Al2O3, Ca in MgO and Mg in Al2O3): 143% off on average (our mark is 50%), and 3 are too large in size; 4 of 4 have the right sign. This missed our marks. Their trends across dopants, and the solution energies, are unchecked. A search with twice the effort, from another seed, found a lower form, by over 0.05 eV a cell, in 3 of 35 of the dopants' depths that keep their phase. The largest gain was 1.05 eV a cell, or 70% of their mean solution energy."], "members": [{"member": "1 N for O and 1 F for O", "note": "Its record lists doubts.", "r²SCAN+rVV10": -0.812, "r²SCAN": -0.79, "PBEsol": -0.825, "LDA": -0.856, "one-shot HSE06": -0.875}, {"member": "2 N for O and 1 O vacancy", "note": "Its record lists doubts. With the dopants in the middle, the bonds of a face's layer change by 0.30 Å, though the film passes our mark, so the values that count from it include that rearrangement.", "r²SCAN+rVV10": -0.332, "r²SCAN": -0.322, "PBEsol": -0.306, "LDA": -0.343, "one-shot HSE06": -0.356}, {"member": "1 Ba for Zr and 1 O vacancy", "note": "Its record lists doubts.", "r²SCAN+rVV10": -2.677, "r²SCAN": -2.597, "PBEsol": -2.459, "LDA": -2.693, "one-shot HSE06": -2.669}, {"member": "1 Be for Zr and 1 O vacancy", "note": "Its record lists doubts. With the dopants in the middle, the bonds of a face's layer change by 0.31 Å, though the film passes our mark, so the values that count from it include that rearrangement.", "r²SCAN+rVV10": -1.986, "r²SCAN": -1.834, "PBEsol": -1.868, "LDA": -2.03, "one-shot HSE06": -1.778}, {"member": "1 Ca for Zr and 1 O vacancy", "note": "Its record lists doubts. With the dopants in the second layer, the O vacancy has ended at or partly at the top face, so the values there include its own segregation. With the dopants in the middle, the bonds of a face's layer change by 0.38 Å, though the film passes our mark, so the values that count from it include that rearrangement.", "r²SCAN+rVV10": -1.237, "r²SCAN": -1.123, "PBEsol": -1.164, "LDA": -1.363, "one-shot HSE06": -1.143}, {"member": "1 Mg for Zr and 1 O vacancy", "note": "Its record lists doubts. With the dopants in the middle, the bonds of a face's layer change by 0.32 Å, though the film passes our mark, so the values that count from it include that rearrangement.", "r²SCAN+rVV10": -1.308, "r²SCAN": -1.201, "PBEsol": -1.195, "LDA": -1.448, "one-shot HSE06": -1.268}, {"member": "1 Sr for Zr and 1 O vacancy", "note": "Its record lists doubts. With the dopants in the second layer, the O vacancy has ended at or partly at the top face, so the values there include its own segregation. With the dopants in the middle, the bonds of a face's layer change by 0.40 Å, though the film passes our mark, so the values that count from it include that rearrangement.", "r²SCAN+rVV10": -1.948, "r²SCAN": -1.843, "PBEsol": -1.813, "LDA": -2.014, "one-shot HSE06": -1.865}, {"member": "1 Zn for Zr and 1 O vacancy", "note": "Its record lists doubts. With the dopants in the middle, the bonds of a face's layer change by 0.31 Å, though the film passes our mark, so the values that count from it include that rearrangement.", "r²SCAN+rVV10": -1.686, "r²SCAN": -1.575, "PBEsol": -1.611, "LDA": -1.857, "one-shot HSE06": -1.606}, {"member": "1 Al for Zr and 1 F for O", "note": "Its record lists doubts.", "r²SCAN+rVV10": -1.413, "r²SCAN": -1.366, "PBEsol": -1.408, "LDA": -1.502, "one-shot HSE06": -1.531}, {"member": "1 Al for Zr and 1 interstitial H", "note": "Its record lists doubts. With the dopants in the second layer, it was found to keep its phase only in another form than like films', far above one that doesn't, so no value here counts from there.", "r²SCAN+rVV10": -1.577, "r²SCAN": -1.541, "PBEsol": -1.481, "LDA": -1.582, "one-shot HSE06": -1.702}, {"member": "1 La for Zr and 1 F for O", "note": "Its record lists doubts.", "r²SCAN+rVV10": -2.095, "r²SCAN": -2.054, "PBEsol": -1.898, "LDA": -1.92, "one-shot HSE06": -2.067}, {"member": "1 La for Zr and 1 interstitial H", "note": "Its record lists doubts.", "r²SCAN+rVV10": -2.454, "r²SCAN": -2.372, "PBEsol": -2.198, "LDA": -2.347, "one-shot HSE06": -2.352}, {"member": "1 Y for Zr and 1 interstitial H", "note": "Its record lists doubts. With the dopants in the second layer, the H has ended at the top face, so the values there include its own segregation.", "r²SCAN+rVV10": -1.544, "r²SCAN": -1.52, "PBEsol": -1.417, "LDA": -1.448, "one-shot HSE06": -1.607}, {"member": "2 Al for Zr and 1 O vacancy", "note": "The film leaves its phase with the dopants in the middle, so no value here counts from that. The undoped film may have such a lower form too, whether or not its own record has found one, so this doesn't show that the dopants cause it."}, {"member": "2 Dy for Zr and 1 O vacancy", "note": "Its record lists doubts. With the dopants in the middle, the bonds of a face's layer change by 0.34 Å, though the film passes our mark, so the values that count from it include that rearrangement.", "r²SCAN+rVV10": -0.411, "r²SCAN": -0.358, "PBEsol": -0.362, "LDA": -0.458, "one-shot HSE06": -0.345}, {"member": "2 Ga for Zr and 1 O vacancy", "note": "Its record lists doubts. With the dopants in the middle, a lower form only narrowly fails our mark for keeping the phase, so no value here counts from there."}, {"member": "2 Gd for Zr and 1 O vacancy", "note": "Its record lists doubts. With the dopants in the middle, the bonds of a face's layer change by 0.34 Å, though the film passes our mark, so the values that count from it include that rearrangement.", "r²SCAN+rVV10": -0.524, "r²SCAN": -0.474, "PBEsol": -0.464, "LDA": -0.511, "one-shot HSE06": -0.426}, {"member": "2 In for Zr and 1 O vacancy", "note": "Its record lists doubts. With the dopants in the middle, the bonds of a face's layer change by 0.34 Å, though the film passes our mark, so the values that count from it include that rearrangement.", "r²SCAN+rVV10": -0.575, "r²SCAN": -0.541, "PBEsol": -0.591, "LDA": -0.694, "one-shot HSE06": -0.599}, {"member": "2 La for Zr and 1 O vacancy", "note": "Its record lists doubts.", "r²SCAN+rVV10": -1.24, "r²SCAN": -1.219, "PBEsol": -1.093, "LDA": -1.156, "one-shot HSE06": -1.203}, {"member": "2 Lu for Zr and 1 O vacancy", "note": "Its record lists doubts. With the dopants in the middle, the bonds of a face's layer change by 0.34 Å, though the film passes our mark, so the values that count from it include that rearrangement.", "r²SCAN+rVV10": -0.278, "r²SCAN": -0.236, "PBEsol": -0.258, "LDA": -0.354, "one-shot HSE06": -0.254}, {"member": "2 Nd for Zr and 1 O vacancy", "note": "Its record lists doubts.", "r²SCAN+rVV10": -0.845, "r²SCAN": -0.819, "PBEsol": -0.74, "LDA": -0.79, "one-shot HSE06": -0.786}, {"member": "2 Sc for Zr and 1 O vacancy", "note": "Its record lists doubts. With the dopants in the second layer, the O vacancy has ended at or partly at the top face, so the values there include its own segregation. With the dopants in the middle, the bonds of a face's layer change by 0.35 Å, though the film passes our mark, so the values that count from it include that rearrangement.", "r²SCAN+rVV10": -0.548, "r²SCAN": -0.497, "PBEsol": -0.545, "LDA": -0.654, "one-shot HSE06": -0.504}, {"member": "2 Sm for Zr and 1 O vacancy", "note": "Its record lists doubts. With the dopants in the middle, the bonds of a face's layer change by 0.35 Å, though the film passes our mark, so the values that count from it include that rearrangement.", "r²SCAN+rVV10": -0.713, "r²SCAN": -0.657, "PBEsol": -0.619, "LDA": -0.721, "one-shot HSE06": -0.599}, {"member": "2 Y for Zr and 1 O vacancy", "note": "Its record lists doubts. With the dopants in the middle, the bonds of a face's layer change by 0.35 Å, though the film passes our mark, so the values that count from it include that rearrangement.", "r²SCAN+rVV10": -0.443, "r²SCAN": -0.379, "PBEsol": -0.378, "LDA": -0.481, "one-shot HSE06": -0.345}, {"member": "1 Ce for Zr", "note": "Its record lists doubts.", "r²SCAN+rVV10": -0.704, "r²SCAN": -0.714, "PBEsol": -0.802, "LDA": -0.88, "one-shot HSE06": -0.783}, {"member": "1 Ge for Zr", "note": "The film leaves its phase with the dopants in the second layer and in the middle, so no value here counts from that. The undoped film may have such a lower form too, whether or not its own record has found one, so this doesn't show that the dopants cause it."}, {"member": "1 Hf for Zr", "note": "Its record lists doubts.", "r²SCAN+rVV10": 0.087, "r²SCAN": 0.075, "PBEsol": 0.077, "LDA": 0.082, "one-shot HSE06": 0.061}, {"member": "1 Si for Zr", "note": "The film leaves its phase with the dopants in the second layer and in the middle, so no value here counts from that. The undoped film may have such a lower form too, whether or not its own record has found one, so this doesn't show that the dopants cause it."}, {"member": "1 Sn for Zr", "note": "Its record lists doubts.", "r²SCAN+rVV10": -0.297, "r²SCAN": -0.28, "PBEsol": -0.324, "LDA": -0.368, "one-shot HSE06": -0.304}, {"member": "1 Ti for Zr", "note": "Its record lists doubts.", "r²SCAN+rVV10": -0.678, "r²SCAN": -0.646, "PBEsol": -0.883, "LDA": -1.023, "one-shot HSE06": -0.762}, {"member": "1 Nb for Zr and 1 N for O", "note": "Its record lists doubts.", "r²SCAN+rVV10": -0.699, "r²SCAN": -0.686, "PBEsol": -0.668, "LDA": -0.708, "one-shot HSE06": -0.701}, {"member": "1 Ta for Zr and 1 N for O", "note": "Its record lists doubts.", "r²SCAN+rVV10": -0.566, "r²SCAN": -0.544, "PBEsol": -0.569, "LDA": -0.641, "one-shot HSE06": -0.536}], "agreement": {"margin": 0.03, "all methods": {"on_each_member's_sign": {"agree": 28, "disagree": 0}, "on_each_pair's_order": {"agree": 344, "disagree": 13, "too_close_to_tell": 21}}, "r²SCAN against r²SCAN+rVV10": {"on_each_member's_sign": {"agree": 28, "disagree": 0}, "on_each_pair's_order": {"agree": 361, "disagree": 0, "too_close_to_tell": 17}, "mean_difference": 0.0496, "mean_absolute_difference_as_percent_of_the_mean_size": 4.8, "mean_absolute_difference_in_changes_between_members_as_percent_of_their_mean_size": 5.5}, "PBEsol against r²SCAN+rVV10": {"on_each_member's_sign": {"agree": 28, "disagree": 0}, "on_each_pair's_order": {"agree": 356, "disagree": 5, "too_close_to_tell": 17}, "mean_difference": 0.0586, "mean_absolute_difference_as_percent_of_the_mean_size": 8.0, "mean_absolute_difference_in_changes_between_members_as_percent_of_their_mean_size": 13.0}, "LDA against r²SCAN+rVV10": {"on_each_member's_sign": {"agree": 28, "disagree": 0}, "on_each_pair's_order": {"agree": 350, "disagree": 8, "too_close_to_tell": 20}, "mean_difference": -0.0449, "mean_absolute_difference_as_percent_of_the_mean_size": 7.8, "mean_absolute_difference_in_changes_between_members_as_percent_of_their_mean_size": 13.8}, "one-shot HSE06 against r²SCAN+rVV10": {"on_each_member's_sign": {"agree": 28, "disagree": 0}, "on_each_pair's_order": {"agree": 356, "disagree": 4, "too_close_to_tell": 18}, "mean_difference": 0.0214, "mean_absolute_difference_as_percent_of_the_mean_size": 6.2, "mean_absolute_difference_in_changes_between_members_as_percent_of_their_mean_size": 10.9}}}, {"quantity": "the segregation energy from the middle to the second layer, in eV for each atom of the first-named dopant", "methods_and_checks": ["Single points, in VASP unless another code is named, on r²SCAN+rVV10 structures that the learned potential PET-MAD searched, at 0 K with static nuclei. One-shot HSE06 is HSE06's energy and levels on r²SCAN+rVV10's orbitals, without self-consistency. Each member is in the lowest form that was found to keep its phase and its dopants' depth, and their sites in those needn't be alike. r²SCAN+rVV10's segregation energies, against 4 estimated from annealed surfaces (Y in ZrO2 and Al2O3, Ca in MgO and Mg in Al2O3): 143% off on average (our mark is 50%), and 3 are too large in size; 4 of 4 have the right sign. This missed our marks. Their trends across dopants, and the solution energies, are unchecked. A search with twice the effort, from another seed, found a lower form, by over 0.05 eV a cell, in 3 of 35 of the dopants' depths that keep their phase. The largest gain was 1.05 eV a cell, or 70% of their mean solution energy."], "members": [{"member": "1 N for O and 1 F for O", "note": "Its record lists doubts.", "r²SCAN+rVV10": -0.112, "r²SCAN": -0.103, "PBEsol": -0.119, "LDA": -0.124, "one-shot HSE06": -0.12}, {"member": "2 N for O and 1 O vacancy", "note": "Its record lists doubts. With the dopants in the middle, the bonds of a face's layer change by 0.30 Å, though the film passes our mark, so the values that count from it include that rearrangement.", "r²SCAN+rVV10": -0.214, "r²SCAN": -0.208, "PBEsol": -0.234, "LDA": -0.246, "one-shot HSE06": -0.272}, {"member": "1 Ba for Zr and 1 O vacancy", "note": "Its record lists doubts.", "r²SCAN+rVV10": -0.614, "r²SCAN": -0.636, "PBEsol": -0.778, "LDA": -0.855, "one-shot HSE06": -0.873}, {"member": "1 Be for Zr and 1 O vacancy", "note": "Its record lists doubts. With the dopants in the middle, the bonds of a face's layer change by 0.31 Å, though the film passes our mark, so the values that count from it include that rearrangement.", "r²SCAN+rVV10": -0.722, "r²SCAN": -0.675, "PBEsol": -0.865, "LDA": -0.917, "one-shot HSE06": -0.778}, {"member": "1 Ca for Zr and 1 O vacancy", "note": "Its record lists doubts. With the dopants in the second layer, the O vacancy has ended at or partly at the top face, so the values there include its own segregation. With the dopants in the middle, the bonds of a face's layer change by 0.38 Å, though the film passes our mark, so the values that count from it include that rearrangement.", "r²SCAN+rVV10": -0.556, "r²SCAN": -0.481, "PBEsol": -0.597, "LDA": -0.7, "one-shot HSE06": -0.522}, {"member": "1 Mg for Zr and 1 O vacancy", "note": "Its record lists doubts. With the dopants in the middle, the bonds of a face's layer change by 0.32 Å, though the film passes our mark, so the values that count from it include that rearrangement.", "r²SCAN+rVV10": -0.638, "r²SCAN": -0.624, "PBEsol": -0.699, "LDA": -0.823, "one-shot HSE06": -0.795}, {"member": "1 Sr for Zr and 1 O vacancy", "note": "Its record lists doubts. With the dopants in the second layer, the O vacancy has ended at or partly at the top face, so the values there include its own segregation. With the dopants in the middle, the bonds of a face's layer change by 0.40 Å, though the film passes our mark, so the values that count from it include that rearrangement.", "r²SCAN+rVV10": -0.649, "r²SCAN": -0.584, "PBEsol": -0.716, "LDA": -0.83, "one-shot HSE06": -0.635}, {"member": "1 Zn for Zr and 1 O vacancy", "note": "Its record lists doubts. With the dopants in the middle, the bonds of a face's layer change by 0.31 Å, though the film passes our mark, so the values that count from it include that rearrangement.", "r²SCAN+rVV10": -0.668, "r²SCAN": -0.632, "PBEsol": -0.736, "LDA": -0.876, "one-shot HSE06": -0.758}, {"member": "1 Al for Zr and 1 F for O", "note": "Its record lists doubts.", "r²SCAN+rVV10": -0.553, "r²SCAN": -0.512, "PBEsol": -0.657, "LDA": -0.826, "one-shot HSE06": -0.639}, {"member": "1 Al for Zr and 1 interstitial H", "note": "Its record lists doubts. With the dopants in the second layer, it was found to keep its phase only in another form than like films', far above one that doesn't, so no value here counts from there."}, {"member": "1 La for Zr and 1 F for O", "note": "Its record lists doubts.", "r²SCAN+rVV10": -0.43, "r²SCAN": -0.419, "PBEsol": -0.586, "LDA": -0.648, "one-shot HSE06": -0.525}, {"member": "1 La for Zr and 1 interstitial H", "note": "Its record lists doubts.", "r²SCAN+rVV10": -0.282, "r²SCAN": -0.297, "PBEsol": -0.236, "LDA": -0.197, "one-shot HSE06": -0.323}, {"member": "1 Y for Zr and 1 interstitial H", "note": "Its record lists doubts. With the dopants in the second layer, the H has ended at the top face, so the values there include its own segregation.", "r²SCAN+rVV10": -0.399, "r²SCAN": -0.391, "PBEsol": -0.448, "LDA": -0.514, "one-shot HSE06": -0.473}, {"member": "2 Al for Zr and 1 O vacancy", "note": "The film leaves its phase with the dopants in the middle, so no value here counts from that. The undoped film may have such a lower form too, whether or not its own record has found one, so this doesn't show that the dopants cause it."}, {"member": "2 Dy for Zr and 1 O vacancy", "note": "Its record lists doubts. With the dopants in the middle, the bonds of a face's layer change by 0.34 Å, though the film passes our mark, so the values that count from it include that rearrangement.", "r²SCAN+rVV10": -0.464, "r²SCAN": -0.478, "PBEsol": -0.529, "LDA": -0.504, "one-shot HSE06": -0.537}, {"member": "2 Ga for Zr and 1 O vacancy", "note": "Its record lists doubts. With the dopants in the middle, a lower form only narrowly fails our mark for keeping the phase, so no value here counts from there."}, {"member": "2 Gd for Zr and 1 O vacancy", "note": "Its record lists doubts. With the dopants in the middle, the bonds of a face's layer change by 0.34 Å, though the film passes our mark, so the values that count from it include that rearrangement.", "r²SCAN+rVV10": -0.564, "r²SCAN": -0.577, "PBEsol": -0.622, "LDA": -0.605, "one-shot HSE06": -0.624}, {"member": "2 In for Zr and 1 O vacancy", "note": "Its record lists doubts. With the dopants in the middle, the bonds of a face's layer change by 0.34 Å, though the film passes our mark, so the values that count from it include that rearrangement.", "r²SCAN+rVV10": -0.147, "r²SCAN": -0.116, "PBEsol": -0.175, "LDA": -0.227, "one-shot HSE06": -0.146}, {"member": "2 La for Zr and 1 O vacancy", "note": "Its record lists doubts.", "r²SCAN+rVV10": -0.682, "r²SCAN": -0.699, "PBEsol": -0.732, "LDA": -0.751, "one-shot HSE06": -0.823}, {"member": "2 Lu for Zr and 1 O vacancy", "note": "Its record lists doubts. With the dopants in the middle, the bonds of a face's layer change by 0.34 Å, though the film passes our mark, so the values that count from it include that rearrangement.", "r²SCAN+rVV10": -0.212, "r²SCAN": -0.228, "PBEsol": -0.302, "LDA": -0.263, "one-shot HSE06": -0.32}, {"member": "2 Nd for Zr and 1 O vacancy", "note": "Its record lists doubts.", "r²SCAN+rVV10": -0.631, "r²SCAN": -0.643, "PBEsol": -0.687, "LDA": -0.706, "one-shot HSE06": -0.737}, {"member": "2 Sc for Zr and 1 O vacancy", "note": "Its record lists doubts. With the dopants in the second layer, the O vacancy has ended at or partly at the top face, so the values there include its own segregation. With the dopants in the middle, the bonds of a face's layer change by 0.35 Å, though the film passes our mark, so the values that count from it include that rearrangement.", "r²SCAN+rVV10": -0.168, "r²SCAN": -0.131, "PBEsol": -0.194, "LDA": -0.247, "one-shot HSE06": -0.159}, {"member": "2 Sm for Zr and 1 O vacancy", "note": "Its record lists doubts. With the dopants in the middle, the bonds of a face's layer change by 0.35 Å, though the film passes our mark, so the values that count from it include that rearrangement.", "r²SCAN+rVV10": -0.683, "r²SCAN": -0.694, "PBEsol": -0.725, "LDA": -0.715, "one-shot HSE06": -0.727}, {"member": "2 Y for Zr and 1 O vacancy", "note": "Its record lists doubts. With the dopants in the middle, the bonds of a face's layer change by 0.35 Å, though the film passes our mark, so the values that count from it include that rearrangement.", "r²SCAN+rVV10": -0.466, "r²SCAN": -0.479, "PBEsol": -0.52, "LDA": -0.494, "one-shot HSE06": -0.542}, {"member": "1 Ce for Zr", "note": "Its record lists doubts.", "r²SCAN+rVV10": -0.063, "r²SCAN": -0.06, "PBEsol": -0.06, "LDA": -0.059, "one-shot HSE06": -0.05}, {"member": "1 Ge for Zr", "note": "The film leaves its phase with the dopants in the second layer and in the middle, so no value here counts from that. The undoped film may have such a lower form too, whether or not its own record has found one, so this doesn't show that the dopants cause it."}, {"member": "1 Hf for Zr", "note": "Its record lists doubts.", "r²SCAN+rVV10": 0.014, "r²SCAN": 0.011, "PBEsol": 0.013, "LDA": 0.018, "one-shot HSE06": 0.011}, {"member": "1 Si for Zr", "note": "The film leaves its phase with the dopants in the second layer and in the middle, so no value here counts from that. The undoped film may have such a lower form too, whether or not its own record has found one, so this doesn't show that the dopants cause it."}, {"member": "1 Sn for Zr", "note": "Its record lists doubts.", "r²SCAN+rVV10": -0.068, "r²SCAN": -0.06, "PBEsol": -0.07, "LDA": -0.079, "one-shot HSE06": -0.055}, {"member": "1 Ti for Zr", "note": "Its record lists doubts.", "r²SCAN+rVV10": -0.099, "r²SCAN": -0.064, "PBEsol": -0.086, "LDA": -0.142, "one-shot HSE06": -0.011}, {"member": "1 Nb for Zr and 1 N for O", "note": "Its record lists doubts.", "r²SCAN+rVV10": -0.164, "r²SCAN": -0.153, "PBEsol": -0.136, "LDA": -0.156, "one-shot HSE06": -0.135}, {"member": "1 Ta for Zr and 1 N for O", "note": "Its record lists doubts.", "r²SCAN+rVV10": -0.152, "r²SCAN": -0.144, "PBEsol": -0.148, "LDA": -0.162, "one-shot HSE06": -0.144}], "agreement": {"margin": 0.03, "all methods": {"on_each_member's_sign": {"agree": 25, "disagree": 0, "too_close_to_tell": 2}, "on_each_pair's_order": {"agree": 279, "disagree": 28, "too_close_to_tell": 44}}, "r²SCAN against r²SCAN+rVV10": {"on_each_member's_sign": {"agree": 26, "disagree": 0, "too_close_to_tell": 1}, "on_each_pair's_order": {"agree": 315, "disagree": 1, "too_close_to_tell": 35}, "mean_difference": 0.0114, "mean_absolute_difference_as_percent_of_the_mean_size": 5.6, "mean_absolute_difference_in_changes_between_members_as_percent_of_their_mean_size": 10.5}, "PBEsol against r²SCAN+rVV10": {"on_each_member's_sign": {"agree": 26, "disagree": 0, "too_close_to_tell": 1}, "on_each_pair's_order": {"agree": 311, "disagree": 7, "too_close_to_tell": 33}, "mean_difference": -0.0466, "mean_absolute_difference_as_percent_of_the_mean_size": 13.9, "mean_absolute_difference_in_changes_between_members_as_percent_of_their_mean_size": 21.1}, "LDA against r²SCAN+rVV10": {"on_each_member's_sign": {"agree": 26, "disagree": 0, "too_close_to_tell": 1}, "on_each_pair's_order": {"agree": 297, "disagree": 15, "too_close_to_tell": 39}, "mean_difference": -0.0838, "mean_absolute_difference_as_percent_of_the_mean_size": 23.7, "mean_absolute_difference_in_changes_between_members_as_percent_of_their_mean_size": 36.6}, "one-shot HSE06 against r²SCAN+rVV10": {"on_each_member's_sign": {"agree": 25, "disagree": 0, "too_close_to_tell": 2}, "on_each_pair's_order": {"agree": 302, "disagree": 9, "too_close_to_tell": 40}, "mean_difference": -0.0491, "mean_absolute_difference_as_percent_of_the_mean_size": 16.7, "mean_absolute_difference_in_changes_between_members_as_percent_of_their_mean_size": 28.5}}}, {"quantity": "the segregation energy from the second to the top layer, in eV for each atom of the first-named dopant", "methods_and_checks": ["Single points, in VASP unless another code is named, on r²SCAN+rVV10 structures that the learned potential PET-MAD searched, at 0 K with static nuclei. One-shot HSE06 is HSE06's energy and levels on r²SCAN+rVV10's orbitals, without self-consistency. Each member is in the lowest form that was found to keep its phase and its dopants' depth, and their sites in those needn't be alike. r²SCAN+rVV10's segregation energies, against 4 estimated from annealed surfaces (Y in ZrO2 and Al2O3, Ca in MgO and Mg in Al2O3): 143% off on average (our mark is 50%), and 3 are too large in size; 4 of 4 have the right sign. This missed our marks. Their trends across dopants, and the solution energies, are unchecked. A search with twice the effort, from another seed, found a lower form, by over 0.05 eV a cell, in 3 of 35 of the dopants' depths that keep their phase. The largest gain was 1.05 eV a cell, or 70% of their mean solution energy."], "members": [{"member": "1 N for O and 1 F for O", "note": "Its record lists doubts.", "r²SCAN+rVV10": -0.7, "r²SCAN": -0.686, "PBEsol": -0.706, "LDA": -0.731, "one-shot HSE06": -0.756}, {"member": "2 N for O and 1 O vacancy", "note": "Its record lists doubts. With the dopants in the middle, the bonds of a face's layer change by 0.30 Å, though the film passes our mark, so the values that count from it include that rearrangement.", "r²SCAN+rVV10": -0.119, "r²SCAN": -0.114, "PBEsol": -0.072, "LDA": -0.097, "one-shot HSE06": -0.084}, {"member": "1 Ba for Zr and 1 O vacancy", "note": "Its record lists doubts.", "r²SCAN+rVV10": -2.063, "r²SCAN": -1.962, "PBEsol": -1.681, "LDA": -1.838, "one-shot HSE06": -1.796}, {"member": "1 Be for Zr and 1 O vacancy", "note": "Its record lists doubts. With the dopants in the middle, the bonds of a face's layer change by 0.31 Å, though the film passes our mark, so the values that count from it include that rearrangement.", "r²SCAN+rVV10": -1.265, "r²SCAN": -1.159, "PBEsol": -1.003, "LDA": -1.114, "one-shot HSE06": -1.0}, {"member": "1 Ca for Zr and 1 O vacancy", "note": "Its record lists doubts. With the dopants in the second layer, the O vacancy has ended at or partly at the top face, so the values there include its own segregation. With the dopants in the middle, the bonds of a face's layer change by 0.38 Å, though the film passes our mark, so the values that count from it include that rearrangement.", "r²SCAN+rVV10": -0.68, "r²SCAN": -0.641, "PBEsol": -0.566, "LDA": -0.663, "one-shot HSE06": -0.621}, {"member": "1 Mg for Zr and 1 O vacancy", "note": "Its record lists doubts. With the dopants in the middle, the bonds of a face's layer change by 0.32 Å, though the film passes our mark, so the values that count from it include that rearrangement.", "r²SCAN+rVV10": -0.67, "r²SCAN": -0.577, "PBEsol": -0.496, "LDA": -0.625, "one-shot HSE06": -0.473}, {"member": "1 Sr for Zr and 1 O vacancy", "note": "Its record lists doubts. With the dopants in the second layer, the O vacancy has ended at or partly at the top face, so the values there include its own segregation. With the dopants in the middle, the bonds of a face's layer change by 0.40 Å, though the film passes our mark, so the values that count from it include that rearrangement.", "r²SCAN+rVV10": -1.299, "r²SCAN": -1.259, "PBEsol": -1.097, "LDA": -1.184, "one-shot HSE06": -1.229}, {"member": "1 Zn for Zr and 1 O vacancy", "note": "Its record lists doubts. With the dopants in the middle, the bonds of a face's layer change by 0.31 Å, though the film passes our mark, so the values that count from it include that rearrangement.", "r²SCAN+rVV10": -1.018, "r²SCAN": -0.943, "PBEsol": -0.875, "LDA": -0.981, "one-shot HSE06": -0.848}, {"member": "1 Al for Zr and 1 F for O", "note": "Its record lists doubts.", "r²SCAN+rVV10": -0.86, "r²SCAN": -0.854, "PBEsol": -0.751, "LDA": -0.676, "one-shot HSE06": -0.893}, {"member": "1 Al for Zr and 1 interstitial H", "note": "Its record lists doubts. With the dopants in the second layer, it was found to keep its phase only in another form than like films', far above one that doesn't, so no value here counts from there."}, {"member": "1 La for Zr and 1 F for O", "note": "Its record lists doubts.", "r²SCAN+rVV10": -1.666, "r²SCAN": -1.635, "PBEsol": -1.313, "LDA": -1.272, "one-shot HSE06": -1.542}, {"member": "1 La for Zr and 1 interstitial H", "note": "Its record lists doubts.", "r²SCAN+rVV10": -2.172, "r²SCAN": -2.075, "PBEsol": -1.962, "LDA": -2.15, "one-shot HSE06": -2.029}, {"member": "1 Y for Zr and 1 interstitial H", "note": "Its record lists doubts. With the dopants in the second layer, the H has ended at the top face, so the values there include its own segregation.", "r²SCAN+rVV10": -1.145, "r²SCAN": -1.13, "PBEsol": -0.969, "LDA": -0.934, "one-shot HSE06": -1.133}, {"member": "2 Al for Zr and 1 O vacancy", "note": "The film leaves its phase with the dopants in the middle, so no value here counts from that. The undoped film may have such a lower form too, whether or not its own record has found one, so this doesn't show that the dopants cause it.", "r²SCAN+rVV10": -0.727, "r²SCAN": -0.68, "PBEsol": -0.698, "LDA": -0.778, "one-shot HSE06": -0.699}, {"member": "2 Dy for Zr and 1 O vacancy", "note": "Its record lists doubts. With the dopants in the middle, the bonds of a face's layer change by 0.34 Å, though the film passes our mark, so the values that count from it include that rearrangement.", "r²SCAN+rVV10": 0.052, "r²SCAN": 0.12, "PBEsol": 0.167, "LDA": 0.046, "one-shot HSE06": 0.192}, {"member": "2 Ga for Zr and 1 O vacancy", "note": "Its record lists doubts. With the dopants in the middle, a lower form only narrowly fails our mark for keeping the phase, so no value here counts from there.", "r²SCAN+rVV10": -0.675, "r²SCAN": -0.647, "PBEsol": -0.664, "LDA": -0.737, "one-shot HSE06": -0.696}, {"member": "2 Gd for Zr and 1 O vacancy", "note": "Its record lists doubts. With the dopants in the middle, the bonds of a face's layer change by 0.34 Å, though the film passes our mark, so the values that count from it include that rearrangement.", "r²SCAN+rVV10": 0.041, "r²SCAN": 0.103, "PBEsol": 0.158, "LDA": 0.093, "one-shot HSE06": 0.199}, {"member": "2 In for Zr and 1 O vacancy", "note": "Its record lists doubts. With the dopants in the middle, the bonds of a face's layer change by 0.34 Å, though the film passes our mark, so the values that count from it include that rearrangement.", "r²SCAN+rVV10": -0.428, "r²SCAN": -0.425, "PBEsol": -0.416, "LDA": -0.468, "one-shot HSE06": -0.453}, {"member": "2 La for Zr and 1 O vacancy", "note": "Its record lists doubts.", "r²SCAN+rVV10": -0.558, "r²SCAN": -0.519, "PBEsol": -0.361, "LDA": -0.405, "one-shot HSE06": -0.38}, {"member": "2 Lu for Zr and 1 O vacancy", "note": "Its record lists doubts. With the dopants in the middle, the bonds of a face's layer change by 0.34 Å, though the film passes our mark, so the values that count from it include that rearrangement.", "r²SCAN+rVV10": -0.066, "r²SCAN": -0.007, "PBEsol": 0.044, "LDA": -0.091, "one-shot HSE06": 0.067}, {"member": "2 Nd for Zr and 1 O vacancy", "note": "Its record lists doubts.", "r²SCAN+rVV10": -0.214, "r²SCAN": -0.176, "PBEsol": -0.053, "LDA": -0.084, "one-shot HSE06": -0.049}, {"member": "2 Sc for Zr and 1 O vacancy", "note": "Its record lists doubts. With the dopants in the second layer, the O vacancy has ended at or partly at the top face, so the values there include its own segregation. With the dopants in the middle, the bonds of a face's layer change by 0.35 Å, though the film passes our mark, so the values that count from it include that rearrangement.", "r²SCAN+rVV10": -0.38, "r²SCAN": -0.367, "PBEsol": -0.351, "LDA": -0.407, "one-shot HSE06": -0.346}, {"member": "2 Sm for Zr and 1 O vacancy", "note": "Its record lists doubts. With the dopants in the middle, the bonds of a face's layer change by 0.35 Å, though the film passes our mark, so the values that count from it include that rearrangement.", "r²SCAN+rVV10": -0.03, "r²SCAN": 0.037, "PBEsol": 0.107, "LDA": -0.006, "one-shot HSE06": 0.127}, {"member": "2 Y for Zr and 1 O vacancy", "note": "Its record lists doubts. With the dopants in the middle, the bonds of a face's layer change by 0.35 Å, though the film passes our mark, so the values that count from it include that rearrangement.", "r²SCAN+rVV10": 0.023, "r²SCAN": 0.1, "PBEsol": 0.142, "LDA": 0.014, "one-shot HSE06": 0.197}, {"member": "1 Ce for Zr", "note": "Its record lists doubts.", "r²SCAN+rVV10": -0.641, "r²SCAN": -0.654, "PBEsol": -0.741, "LDA": -0.822, "one-shot HSE06": -0.732}, {"member": "1 Ge for Zr", "note": "The film leaves its phase with the dopants in the second layer and in the middle, so no value here counts from that. The undoped film may have such a lower form too, whether or not its own record has found one, so this doesn't show that the dopants cause it."}, {"member": "1 Hf for Zr", "note": "Its record lists doubts.", "r²SCAN+rVV10": 0.073, "r²SCAN": 0.064, "PBEsol": 0.064, "LDA": 0.064, "one-shot HSE06": 0.05}, {"member": "1 Si for Zr", "note": "The film leaves its phase with the dopants in the second layer and in the middle, so no value here counts from that. The undoped film may have such a lower form too, whether or not its own record has found one, so this doesn't show that the dopants cause it."}, {"member": "1 Sn for Zr", "note": "Its record lists doubts.", "r²SCAN+rVV10": -0.228, "r²SCAN": -0.22, "PBEsol": -0.254, "LDA": -0.289, "one-shot HSE06": -0.249}, {"member": "1 Ti for Zr", "note": "Its record lists doubts.", "r²SCAN+rVV10": -0.58, "r²SCAN": -0.582, "PBEsol": -0.797, "LDA": -0.882, "one-shot HSE06": -0.751}, {"member": "1 Nb for Zr and 1 N for O", "note": "Its record lists doubts.", "r²SCAN+rVV10": -0.535, "r²SCAN": -0.534, "PBEsol": -0.532, "LDA": -0.552, "one-shot HSE06": -0.566}, {"member": "1 Ta for Zr and 1 N for O", "note": "Its record lists doubts.", "r²SCAN+rVV10": -0.414, "r²SCAN": -0.401, "PBEsol": -0.421, "LDA": -0.479, "one-shot HSE06": -0.392}], "agreement": {"margin": 0.03, "all methods": {"on_each_member's_sign": {"agree": 26, "disagree": 1, "too_close_to_tell": 2}, "on_each_pair's_order": {"agree": 357, "disagree": 26, "too_close_to_tell": 23}}, "r²SCAN against r²SCAN+rVV10": {"on_each_member's_sign": {"agree": 26, "disagree": 0, "too_close_to_tell": 3}, "on_each_pair's_order": {"agree": 382, "disagree": 2, "too_close_to_tell": 22}, "mean_difference": 0.0387, "mean_absolute_difference_as_percent_of_the_mean_size": 6.1, "mean_absolute_difference_in_changes_between_members_as_percent_of_their_mean_size": 6.2}, "PBEsol against r²SCAN+rVV10": {"on_each_member's_sign": {"agree": 26, "disagree": 1, "too_close_to_tell": 2}, "on_each_pair's_order": {"agree": 369, "disagree": 17, "too_close_to_tell": 20}, "mean_difference": 0.0982, "mean_absolute_difference_as_percent_of_the_mean_size": 18.5, "mean_absolute_difference_in_changes_between_members_as_percent_of_their_mean_size": 21.4}, "LDA against r²SCAN+rVV10": {"on_each_member's_sign": {"agree": 27, "disagree": 0, "too_close_to_tell": 2}, "on_each_pair's_order": {"agree": 365, "disagree": 18, "too_close_to_tell": 23}, "mean_difference": 0.0309, "mean_absolute_difference_as_percent_of_the_mean_size": 13.8, "mean_absolute_difference_in_changes_between_members_as_percent_of_their_mean_size": 21.3}, "one-shot HSE06 against r²SCAN+rVV10": {"on_each_member's_sign": {"agree": 26, "disagree": 1, "too_close_to_tell": 2}, "on_each_pair's_order": {"agree": 368, "disagree": 15, "too_close_to_tell": 23}, "mean_difference": 0.071, "mean_absolute_difference_as_percent_of_the_mean_size": 15.5, "mean_absolute_difference_in_changes_between_members_as_percent_of_their_mean_size": 18.9}}}, {"quantity": "the change in the top's vacuum level over the bottom's, with the dopants in the top layer, in eV", "methods_and_checks": ["Single points, in VASP unless another code is named, on r²SCAN+rVV10 structures that the learned potential PET-MAD searched, at 0 K with static nuclei. One-shot HSE06 is HSE06's energy and levels on r²SCAN+rVV10's orbitals, without self-consistency. Each member is in the lowest form that was found to keep its phase and its dopants' depth, and their sites in those needn't be alike. It hasn't been checked against measurements. A search with twice the effort, from another seed, found a lower form, by over 0.05 eV a cell, in 3 of 35 of the dopants' depths that keep their phase. The largest gain was 1.05 eV a cell, or 70% of their mean solution energy. A doped film often has several nearly tied forms, and which is lowest can change the vacuum's step by 1 eV, or as much as its whole size."], "members": [{"member": "1 N for O and 1 F for O", "note": "Its record lists doubts.", "r²SCAN+rVV10": -0.41, "r²SCAN": -0.41, "PBEsol": -0.38, "LDA": -0.38}, {"member": "2 N for O and 1 O vacancy", "note": "Its record lists doubts. With the dopants in the middle, the bonds of a face's layer change by 0.30 Å, though the film passes our mark, so the values that count from it include that rearrangement.", "r²SCAN+rVV10": -0.58, "r²SCAN": -0.59, "PBEsol": -0.55, "LDA": -0.54}, {"member": "1 Ba for Zr and 1 O vacancy", "note": "Its record lists doubts.", "r²SCAN+rVV10": -1.75, "r²SCAN": -1.75, "PBEsol": -1.67, "LDA": -1.67}, {"member": "1 Be for Zr and 1 O vacancy", "note": "Its record lists doubts. With the dopants in the middle, the bonds of a face's layer change by 0.31 Å, though the film passes our mark, so the values that count from it include that rearrangement.", "r²SCAN+rVV10": 0.08, "r²SCAN": 0.08, "PBEsol": 0.06, "LDA": 0.06}, {"member": "1 Ca for Zr and 1 O vacancy", "note": "Its record lists doubts. With the dopants in the second layer, the O vacancy has ended at or partly at the top face, so the values there include its own segregation. With the dopants in the middle, the bonds of a face's layer change by 0.38 Å, though the film passes our mark, so the values that count from it include that rearrangement.", "r²SCAN+rVV10": -0.69, "r²SCAN": -0.7, "PBEsol": -0.68, "LDA": -0.67}, {"member": "1 Mg for Zr and 1 O vacancy", "note": "Its record lists doubts. With the dopants in the middle, the bonds of a face's layer change by 0.32 Å, though the film passes our mark, so the values that count from it include that rearrangement.", "r²SCAN+rVV10": -0.01, "r²SCAN": -0.01, "PBEsol": -0.02, "LDA": -0.02}, {"member": "1 Sr for Zr and 1 O vacancy", "note": "Its record lists doubts. With the dopants in the second layer, the O vacancy has ended at or partly at the top face, so the values there include its own segregation. With the dopants in the middle, the bonds of a face's layer change by 0.40 Å, though the film passes our mark, so the values that count from it include that rearrangement.", "r²SCAN+rVV10": -1.21, "r²SCAN": -1.21, "PBEsol": -1.17, "LDA": -1.16}, {"member": "1 Zn for Zr and 1 O vacancy", "note": "Its record lists doubts. With the dopants in the middle, the bonds of a face's layer change by 0.31 Å, though the film passes our mark, so the values that count from it include that rearrangement.", "r²SCAN+rVV10": 0.06, "r²SCAN": 0.06, "PBEsol": 0.05, "LDA": 0.05}, {"member": "1 Al for Zr and 1 F for O", "note": "Its record lists doubts.", "r²SCAN+rVV10": 0.78, "r²SCAN": 0.79, "PBEsol": 0.72, "LDA": 0.72}, {"member": "1 Al for Zr and 1 interstitial H", "note": "Its record lists doubts. With the dopants in the second layer, it was found to keep its phase only in another form than like films', far above one that doesn't, so no value here counts from there.", "r²SCAN+rVV10": -0.01, "r²SCAN": 0.0, "PBEsol": -0.08, "LDA": -0.1}, {"member": "1 La for Zr and 1 F for O", "note": "Its record lists doubts.", "r²SCAN+rVV10": -0.79, "r²SCAN": -0.78, "PBEsol": -0.75, "LDA": -0.75}, {"member": "1 La for Zr and 1 interstitial H", "note": "Its record lists doubts.", "r²SCAN+rVV10": -0.9, "r²SCAN": -0.9, "PBEsol": -0.86, "LDA": -0.87}, {"member": "1 Y for Zr and 1 interstitial H", "note": "Its record lists doubts. With the dopants in the second layer, the H has ended at the top face, so the values there include its own segregation.", "r²SCAN+rVV10": -1.12, "r²SCAN": -1.12, "PBEsol": -1.1, "LDA": -1.12}, {"member": "2 Al for Zr and 1 O vacancy", "note": "The film leaves its phase with the dopants in the middle, so no value here counts from that. The undoped film may have such a lower form too, whether or not its own record has found one, so this doesn't show that the dopants cause it.", "r²SCAN+rVV10": 0.52, "r²SCAN": 0.52, "PBEsol": 0.47, "LDA": 0.47}, {"member": "2 Dy for Zr and 1 O vacancy", "note": "Its record lists doubts. With the dopants in the middle, the bonds of a face's layer change by 0.34 Å, though the film passes our mark, so the values that count from it include that rearrangement.", "r²SCAN+rVV10": -1.04, "r²SCAN": -1.04, "PBEsol": -1.0, "LDA": -0.98}, {"member": "2 Ga for Zr and 1 O vacancy", "note": "Its record lists doubts. With the dopants in the middle, a lower form only narrowly fails our mark for keeping the phase, so no value here counts from there.", "r²SCAN+rVV10": 0.38, "r²SCAN": 0.39, "PBEsol": 0.35, "LDA": 0.36}, {"member": "2 Gd for Zr and 1 O vacancy", "note": "Its record lists doubts. With the dopants in the middle, the bonds of a face's layer change by 0.34 Å, though the film passes our mark, so the values that count from it include that rearrangement.", "r²SCAN+rVV10": -0.78, "r²SCAN": -0.78, "PBEsol": -0.75, "LDA": -0.74}, {"member": "2 In for Zr and 1 O vacancy", "note": "Its record lists doubts. With the dopants in the middle, the bonds of a face's layer change by 0.34 Å, though the film passes our mark, so the values that count from it include that rearrangement.", "r²SCAN+rVV10": -0.02, "r²SCAN": -0.02, "PBEsol": -0.01, "LDA": 0.0}, {"member": "2 La for Zr and 1 O vacancy", "note": "Its record lists doubts.", "r²SCAN+rVV10": -1.78, "r²SCAN": -1.79, "PBEsol": -1.71, "LDA": -1.71}, {"member": "2 Lu for Zr and 1 O vacancy", "note": "Its record lists doubts. With the dopants in the middle, the bonds of a face's layer change by 0.34 Å, though the film passes our mark, so the values that count from it include that rearrangement.", "r²SCAN+rVV10": -0.55, "r²SCAN": -0.55, "PBEsol": -0.53, "LDA": -0.52}, {"member": "2 Nd for Zr and 1 O vacancy", "note": "Its record lists doubts.", "r²SCAN+rVV10": -1.56, "r²SCAN": -1.58, "PBEsol": -1.5, "LDA": -1.5}, {"member": "2 Sc for Zr and 1 O vacancy", "note": "Its record lists doubts. With the dopants in the second layer, the O vacancy has ended at or partly at the top face, so the values there include its own segregation. With the dopants in the middle, the bonds of a face's layer change by 0.35 Å, though the film passes our mark, so the values that count from it include that rearrangement.", "r²SCAN+rVV10": -0.27, "r²SCAN": -0.28, "PBEsol": -0.28, "LDA": -0.27}, {"member": "2 Sm for Zr and 1 O vacancy", "note": "Its record lists doubts. With the dopants in the middle, the bonds of a face's layer change by 0.35 Å, though the film passes our mark, so the values that count from it include that rearrangement.", "r²SCAN+rVV10": -1.41, "r²SCAN": -1.41, "PBEsol": -1.34, "LDA": -1.33}, {"member": "2 Y for Zr and 1 O vacancy", "note": "Its record lists doubts. With the dopants in the middle, the bonds of a face's layer change by 0.35 Å, though the film passes our mark, so the values that count from it include that rearrangement.", "r²SCAN+rVV10": -1.1, "r²SCAN": -1.11, "PBEsol": -1.06, "LDA": -1.05}, {"member": "1 Ce for Zr", "note": "Its record lists doubts.", "r²SCAN+rVV10": -0.2, "r²SCAN": -0.2, "PBEsol": -0.2, "LDA": -0.2}, {"member": "1 Ge for Zr", "note": "The film leaves its phase with the dopants in the second layer and in the middle, so no value here counts from that. The undoped film may have such a lower form too, whether or not its own record has found one, so this doesn't show that the dopants cause it.", "r²SCAN+rVV10": -0.03, "r²SCAN": -0.03, "PBEsol": -0.02, "LDA": -0.03}, {"member": "1 Hf for Zr", "note": "Its record lists doubts.", "r²SCAN+rVV10": 0.05, "r²SCAN": 0.05, "PBEsol": 0.04, "LDA": 0.04}, {"member": "1 Si for Zr", "note": "The film leaves its phase with the dopants in the second layer and in the middle, so no value here counts from that. The undoped film may have such a lower form too, whether or not its own record has found one, so this doesn't show that the dopants cause it.", "r²SCAN+rVV10": 0.87, "r²SCAN": 0.88, "PBEsol": 0.79, "LDA": 0.8}, {"member": "1 Sn for Zr", "note": "Its record lists doubts.", "r²SCAN+rVV10": -0.1, "r²SCAN": -0.1, "PBEsol": -0.09, "LDA": -0.1}, {"member": "1 Ti for Zr", "note": "Its record lists doubts.", "r²SCAN+rVV10": 0.85, "r²SCAN": 0.86, "PBEsol": 0.77, "LDA": 0.78}, {"member": "1 Nb for Zr and 1 N for O", "note": "Its record lists doubts.", "r²SCAN+rVV10": -0.21, "r²SCAN": -0.21, "PBEsol": -0.19, "LDA": -0.2}, {"member": "1 Ta for Zr and 1 N for O", "note": "Its record lists doubts.", "r²SCAN+rVV10": -0.28, "r²SCAN": -0.28, "PBEsol": -0.26, "LDA": -0.26}], "agreement": {"margin": 0.05, "all methods": {"on_each_member's_sign": {"agree": 26, "disagree": 0, "too_close_to_tell": 6}, "on_each_pair's_order": {"agree": 474, "disagree": 0, "too_close_to_tell": 22}}, "r²SCAN against r²SCAN+rVV10": {"on_each_member's_sign": {"agree": 27, "disagree": 0, "too_close_to_tell": 5}, "on_each_pair's_order": {"agree": 479, "disagree": 0, "too_close_to_tell": 17}, "mean_difference": -0.000313, "mean_absolute_difference_as_percent_of_the_mean_size": 0.6, "mean_absolute_difference_in_changes_between_members_as_percent_of_their_mean_size": 0.8}, "PBEsol against r²SCAN+rVV10": {"on_each_member's_sign": {"agree": 26, "disagree": 0, "too_close_to_tell": 6}, "on_each_pair's_order": {"agree": 477, "disagree": 0, "too_close_to_tell": 19}, "mean_difference": 0.00813, "mean_absolute_difference_as_percent_of_the_mean_size": 5.5, "mean_absolute_difference_in_changes_between_members_as_percent_of_their_mean_size": 5.7}, "LDA against r²SCAN+rVV10": {"on_each_member's_sign": {"agree": 26, "disagree": 0, "too_close_to_tell": 6}, "on_each_pair's_order": {"agree": 476, "disagree": 0, "too_close_to_tell": 20}, "mean_difference": 0.01, "mean_absolute_difference_as_percent_of_the_mean_size": 5.6, "mean_absolute_difference_in_changes_between_members_as_percent_of_their_mean_size": 6.0}}}, {"quantity": "the solution energy in the middle, against the dopants' and the host's own compounds, in eV for each atom of the first-named dopant", "methods_and_checks": ["Single points, in VASP unless another code is named, on r²SCAN+rVV10 structures that the learned potential PET-MAD searched, at 0 K with static nuclei. One-shot HSE06 is HSE06's energy and levels on r²SCAN+rVV10's orbitals, without self-consistency. Each member is in the lowest form that was found to keep its phase and its dopants' depth, and their sites in those needn't be alike. r²SCAN+rVV10's segregation energies, against 4 estimated from annealed surfaces (Y in ZrO2 and Al2O3, Ca in MgO and Mg in Al2O3): 143% off on average (our mark is 50%), and 3 are too large in size; 4 of 4 have the right sign. This missed our marks. Their trends across dopants, and the solution energies, are unchecked. A search with twice the effort, from another seed, found a lower form, by over 0.05 eV a cell, in 3 of 35 of the dopants' depths that keep their phase. The largest gain was 1.05 eV a cell, or 70% of their mean solution energy."], "members": [{"member": "1 Ba for Zr and 1 O vacancy", "note": "Its record lists doubts.", "r²SCAN+rVV10": 1.516, "r²SCAN": 1.518, "PBEsol": 1.249, "LDA": 1.216, "one-shot HSE06": 1.545}, {"member": "1 Be for Zr and 1 O vacancy", "note": "Its record lists doubts. With the dopants in the middle, the bonds of a face's layer change by 0.31 Å, though the film passes our mark, so the values that count from it include that rearrangement.", "r²SCAN+rVV10": 2.368, "r²SCAN": 2.202, "PBEsol": 2.118, "LDA": 2.29, "one-shot HSE06": 2.11}, {"member": "1 Ca for Zr and 1 O vacancy", "note": "Its record lists doubts. With the dopants in the second layer, the O vacancy has ended at or partly at the top face, so the values there include its own segregation. With the dopants in the middle, the bonds of a face's layer change by 0.38 Å, though the film passes our mark, so the values that count from it include that rearrangement.", "r²SCAN+rVV10": 1.163, "r²SCAN": 1.084, "PBEsol": 0.907, "LDA": 0.906, "one-shot HSE06": 0.961}, {"member": "1 Mg for Zr and 1 O vacancy", "note": "Its record lists doubts. With the dopants in the middle, the bonds of a face's layer change by 0.32 Å, though the film passes our mark, so the values that count from it include that rearrangement.", "r²SCAN+rVV10": 1.634, "r²SCAN": 1.524, "PBEsol": 1.345, "LDA": 1.485, "one-shot HSE06": 1.458}, {"member": "1 Sr for Zr and 1 O vacancy", "note": "Its record lists doubts. With the dopants in the second layer, the O vacancy has ended at or partly at the top face, so the values there include its own segregation. With the dopants in the middle, the bonds of a face's layer change by 0.40 Å, though the film passes our mark, so the values that count from it include that rearrangement.", "r²SCAN+rVV10": 1.33, "r²SCAN": 1.282, "PBEsol": 1.064, "LDA": 1.007, "one-shot HSE06": 1.183}, {"member": "1 Zn for Zr and 1 O vacancy", "note": "Its record lists doubts. With the dopants in the middle, the bonds of a face's layer change by 0.31 Å, though the film passes our mark, so the values that count from it include that rearrangement.", "r²SCAN+rVV10": 1.754, "r²SCAN": 1.669, "PBEsol": 1.546, "LDA": 1.659, "one-shot HSE06": 1.612}, {"member": "2 Al for Zr and 1 O vacancy", "note": "The film leaves its phase with the dopants in the middle, so no value here counts from that. The undoped film may have such a lower form too, whether or not its own record has found one, so this doesn't show that the dopants cause it."}, {"member": "2 Dy for Zr and 1 O vacancy", "note": "Its record lists doubts. With the dopants in the middle, the bonds of a face's layer change by 0.34 Å, though the film passes our mark, so the values that count from it include that rearrangement.", "r²SCAN+rVV10": 0.628, "r²SCAN": 0.635, "PBEsol": 0.516, "LDA": 0.45, "one-shot HSE06": 0.59}, {"member": "2 Ga for Zr and 1 O vacancy", "note": "Its record lists doubts. With the dopants in the middle, a lower form only narrowly fails our mark for keeping the phase, so no value here counts from there."}, {"member": "2 Gd for Zr and 1 O vacancy", "note": "Its record lists doubts. With the dopants in the middle, the bonds of a face's layer change by 0.34 Å, though the film passes our mark, so the values that count from it include that rearrangement.", "r²SCAN+rVV10": 0.669, "r²SCAN": 0.682, "PBEsol": 0.555, "LDA": 0.478, "one-shot HSE06": 0.629}, {"member": "2 In for Zr and 1 O vacancy", "note": "Its record lists doubts. With the dopants in the middle, the bonds of a face's layer change by 0.34 Å, though the film passes our mark, so the values that count from it include that rearrangement.", "r²SCAN+rVV10": 0.85, "r²SCAN": 0.837, "PBEsol": 0.782, "LDA": 0.782, "one-shot HSE06": 0.81}, {"member": "2 La for Zr and 1 O vacancy", "note": "Its record lists doubts.", "r²SCAN+rVV10": 0.847, "r²SCAN": 0.851, "PBEsol": 0.674, "LDA": 0.617, "one-shot HSE06": 0.814}, {"member": "2 Lu for Zr and 1 O vacancy", "note": "Its record lists doubts. With the dopants in the middle, the bonds of a face's layer change by 0.34 Å, though the film passes our mark, so the values that count from it include that rearrangement.", "r²SCAN+rVV10": 0.581, "r²SCAN": 0.573, "PBEsol": 0.473, "LDA": 0.434, "one-shot HSE06": 0.538}, {"member": "2 Nd for Zr and 1 O vacancy", "note": "Its record lists doubts.", "r²SCAN+rVV10": 0.722, "r²SCAN": 0.711, "PBEsol": 0.574, "LDA": 0.536, "one-shot HSE06": 0.647}, {"member": "2 Sc for Zr and 1 O vacancy", "note": "Its record lists doubts. With the dopants in the second layer, the O vacancy has ended at or partly at the top face, so the values there include its own segregation. With the dopants in the middle, the bonds of a face's layer change by 0.35 Å, though the film passes our mark, so the values that count from it include that rearrangement.", "r²SCAN+rVV10": 0.616, "r²SCAN": 0.586, "PBEsol": 0.505, "LDA": 0.515, "one-shot HSE06": 0.558}, {"member": "2 Sm for Zr and 1 O vacancy", "note": "Its record lists doubts. With the dopants in the middle, the bonds of a face's layer change by 0.35 Å, though the film passes our mark, so the values that count from it include that rearrangement.", "r²SCAN+rVV10": 0.749, "r²SCAN": 0.772, "PBEsol": 0.625, "LDA": 0.534, "one-shot HSE06": 0.702}, {"member": "2 Y for Zr and 1 O vacancy", "note": "Its record lists doubts. With the dopants in the middle, the bonds of a face's layer change by 0.35 Å, though the film passes our mark, so the values that count from it include that rearrangement.", "r²SCAN+rVV10": 0.654, "r²SCAN": 0.658, "PBEsol": 0.531, "LDA": 0.467, "one-shot HSE06": 0.611}, {"member": "1 Ce for Zr", "note": "Its record lists doubts.", "r²SCAN+rVV10": 0.584, "r²SCAN": 0.585, "PBEsol": 0.521, "LDA": 0.488, "one-shot HSE06": 0.463}, {"member": "1 Ge for Zr", "note": "The film leaves its phase with the dopants in the second layer and in the middle, so no value here counts from that. The undoped film may have such a lower form too, whether or not its own record has found one, so this doesn't show that the dopants cause it."}, {"member": "1 Hf for Zr", "note": "Its record lists doubts.", "r²SCAN+rVV10": 0.025, "r²SCAN": 0.023, "PBEsol": 0.02, "LDA": 0.028, "one-shot HSE06": 0.024}, {"member": "1 Si for Zr", "note": "The film leaves its phase with the dopants in the second layer and in the middle, so no value here counts from that. The undoped film may have such a lower form too, whether or not its own record has found one, so this doesn't show that the dopants cause it."}, {"member": "1 Sn for Zr", "note": "Its record lists doubts.", "r²SCAN+rVV10": 0.276, "r²SCAN": 0.265, "PBEsol": 0.251, "LDA": 0.293, "one-shot HSE06": 0.276}, {"member": "1 Ti for Zr", "note": "Its record lists doubts.", "r²SCAN+rVV10": 0.135, "r²SCAN": 0.089, "PBEsol": 0.136, "LDA": 0.249, "one-shot HSE06": 0.108}, {"member": "1 Nb for Zr and 1 N for O", "note": "Its record lists doubts.", "r²SCAN+rVV10": 0.531, "r²SCAN": 0.486, "PBEsol": 0.566, "LDA": 0.66, "one-shot HSE06": 0.509}, {"member": "1 Ta for Zr and 1 N for O", "note": "Its record lists doubts.", "r²SCAN+rVV10": 0.54, "r²SCAN": 0.483, "PBEsol": 0.571, "LDA": 0.682, "one-shot HSE06": 0.503}], "agreement": {"margin": 0.03, "all methods": {"on_each_member's_sign": {"agree": 20, "disagree": 0, "too_close_to_tell": 1}, "on_each_pair's_order": {"agree": 172, "disagree": 24, "too_close_to_tell": 14}}, "r²SCAN against r²SCAN+rVV10": {"on_each_member's_sign": {"agree": 20, "disagree": 0, "too_close_to_tell": 1}, "on_each_pair's_order": {"agree": 199, "disagree": 0, "too_close_to_tell": 11}, "mean_difference": -0.0313, "mean_absolute_difference_as_percent_of_the_mean_size": 4.2, "mean_absolute_difference_in_changes_between_members_as_percent_of_their_mean_size": 8.1}, "PBEsol against r²SCAN+rVV10": {"on_each_member's_sign": {"agree": 20, "disagree": 0, "too_close_to_tell": 1}, "on_each_pair's_order": {"agree": 184, "disagree": 10, "too_close_to_tell": 16}, "mean_difference": -0.126, "mean_absolute_difference_as_percent_of_the_mean_size": 15.3, "mean_absolute_difference_in_changes_between_members_as_percent_of_their_mean_size": 19.0}, "LDA against r²SCAN+rVV10": {"on_each_member's_sign": {"agree": 20, "disagree": 0, "too_close_to_tell": 1}, "on_each_pair's_order": {"agree": 175, "disagree": 21, "too_close_to_tell": 14}, "mean_difference": -0.114, "mean_absolute_difference_as_percent_of_the_mean_size": 17.6, "mean_absolute_difference_in_changes_between_members_as_percent_of_their_mean_size": 24.5}, "one-shot HSE06 against r²SCAN+rVV10": {"on_each_member's_sign": {"agree": 20, "disagree": 0, "too_close_to_tell": 1}, "on_each_pair's_order": {"agree": 197, "disagree": 3, "too_close_to_tell": 10}, "mean_difference": -0.0724, "mean_absolute_difference_as_percent_of_the_mean_size": 8.7, "mean_absolute_difference_in_changes_between_members_as_percent_of_their_mean_size": 12.7}}}, {"quantity": "the solution energy in the top layer, against the dopants' and the host's own compounds, in eV for each atom of the first-named dopant", "methods_and_checks": ["Single points, in VASP unless another code is named, on r²SCAN+rVV10 structures that the learned potential PET-MAD searched, at 0 K with static nuclei. One-shot HSE06 is HSE06's energy and levels on r²SCAN+rVV10's orbitals, without self-consistency. Each member is in the lowest form that was found to keep its phase and its dopants' depth, and their sites in those needn't be alike. r²SCAN+rVV10's segregation energies, against 4 estimated from annealed surfaces (Y in ZrO2 and Al2O3, Ca in MgO and Mg in Al2O3): 143% off on average (our mark is 50%), and 3 are too large in size; 4 of 4 have the right sign. This missed our marks. Their trends across dopants, and the solution energies, are unchecked. A search with twice the effort, from another seed, found a lower form, by over 0.05 eV a cell, in 3 of 35 of the dopants' depths that keep their phase. The largest gain was 1.05 eV a cell, or 70% of their mean solution energy."], "members": [{"member": "1 Ba for Zr and 1 O vacancy", "note": "Its record lists doubts.", "r²SCAN+rVV10": -1.162, "r²SCAN": -1.079, "PBEsol": -1.21, "LDA": -1.478, "one-shot HSE06": -1.124}, {"member": "1 Be for Zr and 1 O vacancy", "note": "Its record lists doubts. With the dopants in the middle, the bonds of a face's layer change by 0.31 Å, though the film passes our mark, so the values that count from it include that rearrangement.", "r²SCAN+rVV10": 0.381, "r²SCAN": 0.368, "PBEsol": 0.25, "LDA": 0.26, "one-shot HSE06": 0.331}, {"member": "1 Ca for Zr and 1 O vacancy", "note": "Its record lists doubts. With the dopants in the second layer, the O vacancy has ended at or partly at the top face, so the values there include its own segregation. With the dopants in the middle, the bonds of a face's layer change by 0.38 Å, though the film passes our mark, so the values that count from it include that rearrangement.", "r²SCAN+rVV10": -0.074, "r²SCAN": -0.039, "PBEsol": -0.256, "LDA": -0.457, "one-shot HSE06": -0.182}, {"member": "1 Mg for Zr and 1 O vacancy", "note": "Its record lists doubts. With the dopants in the middle, the bonds of a face's layer change by 0.32 Å, though the film passes our mark, so the values that count from it include that rearrangement.", "r²SCAN+rVV10": 0.326, "r²SCAN": 0.323, "PBEsol": 0.149, "LDA": 0.037, "one-shot HSE06": 0.191}, {"member": "1 Sr for Zr and 1 O vacancy", "note": "Its record lists doubts. With the dopants in the second layer, the O vacancy has ended at or partly at the top face, so the values there include its own segregation. With the dopants in the middle, the bonds of a face's layer change by 0.40 Å, though the film passes our mark, so the values that count from it include that rearrangement.", "r²SCAN+rVV10": -0.617, "r²SCAN": -0.561, "PBEsol": -0.75, "LDA": -1.008, "one-shot HSE06": -0.681}, {"member": "1 Zn for Zr and 1 O vacancy", "note": "Its record lists doubts. With the dopants in the middle, the bonds of a face's layer change by 0.31 Å, though the film passes our mark, so the values that count from it include that rearrangement.", "r²SCAN+rVV10": 0.068, "r²SCAN": 0.094, "PBEsol": -0.065, "LDA": -0.198, "one-shot HSE06": 0.006}, {"member": "2 Al for Zr and 1 O vacancy", "note": "The film leaves its phase with the dopants in the middle, so no value here counts from that. The undoped film may have such a lower form too, whether or not its own record has found one, so this doesn't show that the dopants cause it.", "r²SCAN+rVV10": 0.11, "r²SCAN": 0.082, "PBEsol": 0.049, "LDA": 0.074, "one-shot HSE06": 0.026}, {"member": "2 Dy for Zr and 1 O vacancy", "note": "Its record lists doubts. With the dopants in the middle, the bonds of a face's layer change by 0.34 Å, though the film passes our mark, so the values that count from it include that rearrangement.", "r²SCAN+rVV10": 0.216, "r²SCAN": 0.277, "PBEsol": 0.155, "LDA": -0.008, "one-shot HSE06": 0.245}, {"member": "2 Ga for Zr and 1 O vacancy", "note": "Its record lists doubts. With the dopants in the middle, a lower form only narrowly fails our mark for keeping the phase, so no value here counts from there.", "r²SCAN+rVV10": -0.08, "r²SCAN": -0.088, "PBEsol": -0.176, "LDA": -0.207, "one-shot HSE06": -0.146}, {"member": "2 Gd for Zr and 1 O vacancy", "note": "Its record lists doubts. With the dopants in the middle, the bonds of a face's layer change by 0.34 Å, though the film passes our mark, so the values that count from it include that rearrangement.", "r²SCAN+rVV10": 0.145, "r²SCAN": 0.208, "PBEsol": 0.091, "LDA": -0.034, "one-shot HSE06": 0.204}, {"member": "2 In for Zr and 1 O vacancy", "note": "Its record lists doubts. With the dopants in the middle, the bonds of a face's layer change by 0.34 Å, though the film passes our mark, so the values that count from it include that rearrangement.", "r²SCAN+rVV10": 0.275, "r²SCAN": 0.295, "PBEsol": 0.192, "LDA": 0.088, "one-shot HSE06": 0.211}, {"member": "2 La for Zr and 1 O vacancy", "note": "Its record lists doubts.", "r²SCAN+rVV10": -0.393, "r²SCAN": -0.368, "PBEsol": -0.42, "LDA": -0.54, "one-shot HSE06": -0.39}, {"member": "2 Lu for Zr and 1 O vacancy", "note": "Its record lists doubts. With the dopants in the middle, the bonds of a face's layer change by 0.34 Å, though the film passes our mark, so the values that count from it include that rearrangement.", "r²SCAN+rVV10": 0.302, "r²SCAN": 0.337, "PBEsol": 0.215, "LDA": 0.08, "one-shot HSE06": 0.285}, {"member": "2 Nd for Zr and 1 O vacancy", "note": "Its record lists doubts.", "r²SCAN+rVV10": -0.123, "r²SCAN": -0.108, "PBEsol": -0.166, "LDA": -0.255, "one-shot HSE06": -0.139}, {"member": "2 Sc for Zr and 1 O vacancy", "note": "Its record lists doubts. With the dopants in the second layer, the O vacancy has ended at or partly at the top face, so the values there include its own segregation. With the dopants in the middle, the bonds of a face's layer change by 0.35 Å, though the film passes our mark, so the values that count from it include that rearrangement.", "r²SCAN+rVV10": 0.068, "r²SCAN": 0.089, "PBEsol": -0.04, "LDA": -0.139, "one-shot HSE06": 0.054}, {"member": "2 Sm for Zr and 1 O vacancy", "note": "Its record lists doubts. With the dopants in the middle, the bonds of a face's layer change by 0.35 Å, though the film passes our mark, so the values that count from it include that rearrangement.", "r²SCAN+rVV10": 0.036, "r²SCAN": 0.115, "PBEsol": 0.007, "LDA": -0.187, "one-shot HSE06": 0.102}, {"member": "2 Y for Zr and 1 O vacancy", "note": "Its record lists doubts. With the dopants in the middle, the bonds of a face's layer change by 0.35 Å, though the film passes our mark, so the values that count from it include that rearrangement.", "r²SCAN+rVV10": 0.211, "r²SCAN": 0.279, "PBEsol": 0.153, "LDA": -0.014, "one-shot HSE06": 0.265}, {"member": "1 Ce for Zr", "note": "Its record lists doubts.", "r²SCAN+rVV10": -0.12, "r²SCAN": -0.129, "PBEsol": -0.28, "LDA": -0.392, "one-shot HSE06": -0.319}, {"member": "1 Ge for Zr", "note": "The film leaves its phase with the dopants in the second layer and in the middle, so no value here counts from that. The undoped film may have such a lower form too, whether or not its own record has found one, so this doesn't show that the dopants cause it.", "r²SCAN+rVV10": -0.402, "r²SCAN": -0.445, "PBEsol": -0.382, "LDA": -0.252, "one-shot HSE06": -0.442}, {"member": "1 Hf for Zr", "note": "Its record lists doubts.", "r²SCAN+rVV10": 0.112, "r²SCAN": 0.097, "PBEsol": 0.098, "LDA": 0.11, "one-shot HSE06": 0.085}, {"member": "1 Si for Zr", "note": "The film leaves its phase with the dopants in the second layer and in the middle, so no value here counts from that. The undoped film may have such a lower form too, whether or not its own record has found one, so this doesn't show that the dopants cause it.", "r²SCAN+rVV10": -0.084, "r²SCAN": 0.004, "PBEsol": -0.251, "LDA": -0.423, "one-shot HSE06": -0.036}, {"member": "1 Sn for Zr", "note": "Its record lists doubts.", "r²SCAN+rVV10": -0.02, "r²SCAN": -0.014, "PBEsol": -0.073, "LDA": -0.074, "one-shot HSE06": -0.028}, {"member": "1 Ti for Zr", "note": "Its record lists doubts.", "r²SCAN+rVV10": -0.543, "r²SCAN": -0.556, "PBEsol": -0.747, "LDA": -0.774, "one-shot HSE06": -0.654}, {"member": "1 Nb for Zr and 1 N for O", "note": "Its record lists doubts.", "r²SCAN+rVV10": -0.168, "r²SCAN": -0.2, "PBEsol": -0.102, "LDA": -0.047, "one-shot HSE06": -0.192}, {"member": "1 Ta for Zr and 1 N for O", "note": "Its record lists doubts.", "r²SCAN+rVV10": -0.026, "r²SCAN": -0.061, "PBEsol": 0.002, "LDA": 0.04, "one-shot HSE06": -0.034}], "agreement": {"margin": 0.03, "all methods": {"on_each_member's_sign": {"agree": 15, "disagree": 5, "too_close_to_tell": 5}, "on_each_pair's_order": {"agree": 222, "disagree": 45, "too_close_to_tell": 33}}, "r²SCAN against r²SCAN+rVV10": {"on_each_member's_sign": {"agree": 22, "disagree": 0, "too_close_to_tell": 3}, "on_each_pair's_order": {"agree": 271, "disagree": 2, "too_close_to_tell": 27}, "mean_difference": 0.0193, "mean_absolute_difference_as_percent_of_the_mean_size": 14.5, "mean_absolute_difference_in_changes_between_members_as_percent_of_their_mean_size": 12.5}, "PBEsol against r²SCAN+rVV10": {"on_each_member's_sign": {"agree": 20, "disagree": 2, "too_close_to_tell": 3}, "on_each_pair's_order": {"agree": 267, "disagree": 12, "too_close_to_tell": 21}, "mean_difference": -0.0798, "mean_absolute_difference_as_percent_of_the_mean_size": 36.7, "mean_absolute_difference_in_changes_between_members_as_percent_of_their_mean_size": 21.8}, "LDA against r²SCAN+rVV10": {"on_each_member's_sign": {"agree": 17, "disagree": 4, "too_close_to_tell": 4}, "on_each_pair's_order": {"agree": 243, "disagree": 33, "too_close_to_tell": 24}, "mean_difference": -0.169, "mean_absolute_difference_as_percent_of_the_mean_size": 81.0, "mean_absolute_difference_in_changes_between_members_as_percent_of_their_mean_size": 44.5}, "one-shot HSE06 against r²SCAN+rVV10": {"on_each_member's_sign": {"agree": 21, "disagree": 0, "too_close_to_tell": 4}, "on_each_pair's_order": {"agree": 268, "disagree": 9, "too_close_to_tell": 23}, "mean_difference": -0.032, "mean_absolute_difference_as_percent_of_the_mean_size": 23.0, "mean_absolute_difference_in_changes_between_members_as_percent_of_their_mean_size": 20.0}}}, {"quantity": "the solution energy in the middle, against the dopants' and the host's own compounds and free HF and H2O at 0 K, in eV for each atom of the first-named dopant", "methods_and_checks": ["Single points, in VASP unless another code is named, on r²SCAN+rVV10 structures that the learned potential PET-MAD searched, at 0 K with static nuclei. One-shot HSE06 is HSE06's energy and levels on r²SCAN+rVV10's orbitals, without self-consistency. Each member is in the lowest form that was found to keep its phase and its dopants' depth, and their sites in those needn't be alike. r²SCAN+rVV10's segregation energies, against 4 estimated from annealed surfaces (Y in ZrO2 and Al2O3, Ca in MgO and Mg in Al2O3): 143% off on average (our mark is 50%), and 3 are too large in size; 4 of 4 have the right sign. This missed our marks. Their trends across dopants, and the solution energies, are unchecked. A search with twice the effort, from another seed, found a lower form, by over 0.05 eV a cell, in 3 of 35 of the dopants' depths that keep their phase. The largest gain was 1.05 eV a cell, or 70% of their mean solution energy."], "members": [{"member": "1 Al for Zr and 1 F for O", "note": "Its record lists doubts.", "r²SCAN+rVV10": -0.111, "r²SCAN": -0.164, "PBEsol": -0.011, "LDA": 0.021, "one-shot HSE06": -0.018}, {"member": "1 La for Zr and 1 F for O", "note": "Its record lists doubts.", "r²SCAN+rVV10": -0.335, "r²SCAN": -0.304, "PBEsol": -0.337, "LDA": -0.603, "one-shot HSE06": -0.287}], "agreement": {"margin": 0.03, "all methods": {"on_each_member's_sign": {"agree": 1, "disagree": 0, "too_close_to_tell": 1}, "on_each_pair's_order": {"agree": 1, "disagree": 0}}, "r²SCAN against r²SCAN+rVV10": {"on_each_member's_sign": {"agree": 2, "disagree": 0}, "on_each_pair's_order": {"agree": 1, "disagree": 0}, "mean_difference": -0.011, "mean_absolute_difference_as_percent_of_the_mean_size": 18.8, "mean_absolute_difference_in_changes_between_members_as_percent_of_their_mean_size": 37.5}, "PBEsol against r²SCAN+rVV10": {"on_each_member's_sign": {"agree": 1, "disagree": 0, "too_close_to_tell": 1}, "on_each_pair's_order": {"agree": 1, "disagree": 0}, "mean_difference": 0.049, "mean_absolute_difference_as_percent_of_the_mean_size": 22.9, "mean_absolute_difference_in_changes_between_members_as_percent_of_their_mean_size": 45.5}, "LDA against r²SCAN+rVV10": {"on_each_member's_sign": {"agree": 1, "disagree": 0, "too_close_to_tell": 1}, "on_each_pair's_order": {"agree": 1, "disagree": 0}, "mean_difference": -0.068, "mean_absolute_difference_as_percent_of_the_mean_size": 89.7, "mean_absolute_difference_in_changes_between_members_as_percent_of_their_mean_size": 178.6}, "one-shot HSE06 against r²SCAN+rVV10": {"on_each_member's_sign": {"agree": 1, "disagree": 0, "too_close_to_tell": 1}, "on_each_pair's_order": {"agree": 1, "disagree": 0}, "mean_difference": 0.0705, "mean_absolute_difference_as_percent_of_the_mean_size": 31.6, "mean_absolute_difference_in_changes_between_members_as_percent_of_their_mean_size": 20.1}}}, {"quantity": "the solution energy in the top layer, against the dopants' and the host's own compounds and free HF and H2O at 0 K, in eV for each atom of the first-named dopant", "methods_and_checks": ["Single points, in VASP unless another code is named, on r²SCAN+rVV10 structures that the learned potential PET-MAD searched, at 0 K with static nuclei. One-shot HSE06 is HSE06's energy and levels on r²SCAN+rVV10's orbitals, without self-consistency. Each member is in the lowest form that was found to keep its phase and its dopants' depth, and their sites in those needn't be alike. r²SCAN+rVV10's segregation energies, against 4 estimated from annealed surfaces (Y in ZrO2 and Al2O3, Ca in MgO and Mg in Al2O3): 143% off on average (our mark is 50%), and 3 are too large in size; 4 of 4 have the right sign. This missed our marks. Their trends across dopants, and the solution energies, are unchecked. A search with twice the effort, from another seed, found a lower form, by over 0.05 eV a cell, in 3 of 35 of the dopants' depths that keep their phase. The largest gain was 1.05 eV a cell, or 70% of their mean solution energy."], "members": [{"member": "1 Al for Zr and 1 F for O", "note": "Its record lists doubts.", "r²SCAN+rVV10": -1.524, "r²SCAN": -1.53, "PBEsol": -1.42, "LDA": -1.481, "one-shot HSE06": -1.549}, {"member": "1 La for Zr and 1 F for O", "note": "Its record lists doubts.", "r²SCAN+rVV10": -2.431, "r²SCAN": -2.358, "PBEsol": -2.235, "LDA": -2.524, "one-shot HSE06": -2.354}], "agreement": {"margin": 0.03, "all methods": {"on_each_member's_sign": {"agree": 2, "disagree": 0}, "on_each_pair's_order": {"agree": 1, "disagree": 0}}, "r²SCAN against r²SCAN+rVV10": {"on_each_member's_sign": {"agree": 2, "disagree": 0}, "on_each_pair's_order": {"agree": 1, "disagree": 0}, "mean_difference": 0.0335, "mean_absolute_difference_as_percent_of_the_mean_size": 2.0, "mean_absolute_difference_in_changes_between_members_as_percent_of_their_mean_size": 8.7}, "PBEsol against r²SCAN+rVV10": {"on_each_member's_sign": {"agree": 2, "disagree": 0}, "on_each_pair's_order": {"agree": 1, "disagree": 0}, "mean_difference": 0.15, "mean_absolute_difference_as_percent_of_the_mean_size": 7.6, "mean_absolute_difference_in_changes_between_members_as_percent_of_their_mean_size": 10.1}, "LDA against r²SCAN+rVV10": {"on_each_member's_sign": {"agree": 2, "disagree": 0}, "on_each_pair's_order": {"agree": 1, "disagree": 0}, "mean_difference": -0.025, "mean_absolute_difference_as_percent_of_the_mean_size": 3.4, "mean_absolute_difference_in_changes_between_members_as_percent_of_their_mean_size": 15.0}, "one-shot HSE06 against r²SCAN+rVV10": {"on_each_member's_sign": {"agree": 2, "disagree": 0}, "on_each_pair's_order": {"agree": 1, "disagree": 0}, "mean_difference": 0.026, "mean_absolute_difference_as_percent_of_the_mean_size": 2.6, "mean_absolute_difference_in_changes_between_members_as_percent_of_their_mean_size": 11.2}}}, {"quantity": "the solution energy in the middle, against the dopants' and the host's own compounds and free H2O at 0 K, in eV for each atom of the first-named dopant", "methods_and_checks": ["Single points, in VASP unless another code is named, on r²SCAN+rVV10 structures that the learned potential PET-MAD searched, at 0 K with static nuclei. One-shot HSE06 is HSE06's energy and levels on r²SCAN+rVV10's orbitals, without self-consistency. Each member is in the lowest form that was found to keep its phase and its dopants' depth, and their sites in those needn't be alike. r²SCAN+rVV10's segregation energies, against 4 estimated from annealed surfaces (Y in ZrO2 and Al2O3, Ca in MgO and Mg in Al2O3): 143% off on average (our mark is 50%), and 3 are too large in size; 4 of 4 have the right sign. This missed our marks. Their trends across dopants, and the solution energies, are unchecked. A search with twice the effort, from another seed, found a lower form, by over 0.05 eV a cell, in 3 of 35 of the dopants' depths that keep their phase. The largest gain was 1.05 eV a cell, or 70% of their mean solution energy."], "members": [{"member": "1 Al for Zr and 1 interstitial H", "note": "Its record lists doubts. With the dopants in the second layer, it was found to keep its phase only in another form than like films', far above one that doesn't, so no value here counts from there.", "r²SCAN+rVV10": 0.535, "r²SCAN": 0.527, "PBEsol": 0.528, "LDA": 0.503, "one-shot HSE06": 0.655}, {"member": "1 La for Zr and 1 interstitial H", "note": "Its record lists doubts.", "r²SCAN+rVV10": 0.547, "r²SCAN": 0.58, "PBEsol": 0.428, "LDA": 0.215, "one-shot HSE06": 0.567}, {"member": "1 Y for Zr and 1 interstitial H", "note": "Its record lists doubts. With the dopants in the second layer, the H has ended at the top face, so the values there include its own segregation.", "r²SCAN+rVV10": 0.182, "r²SCAN": 0.286, "PBEsol": 0.183, "LDA": -0.1, "one-shot HSE06": 0.384}], "agreement": {"margin": 0.03, "all methods": {"on_each_member's_sign": {"agree": 2, "disagree": 1}, "on_each_pair's_order": {"agree": 2, "disagree": 1}}, "r²SCAN against r²SCAN+rVV10": {"on_each_member's_sign": {"agree": 3, "disagree": 0}, "on_each_pair's_order": {"agree": 2, "disagree": 0, "too_close_to_tell": 1}, "mean_difference": 0.043, "mean_absolute_difference_as_percent_of_the_mean_size": 11.5, "mean_absolute_difference_in_changes_between_members_as_percent_of_their_mean_size": 30.7}, "PBEsol against r²SCAN+rVV10": {"on_each_member's_sign": {"agree": 3, "disagree": 0}, "on_each_pair's_order": {"agree": 2, "disagree": 0, "too_close_to_tell": 1}, "mean_difference": -0.0417, "mean_absolute_difference_as_percent_of_the_mean_size": 10.0, "mean_absolute_difference_in_changes_between_members_as_percent_of_their_mean_size": 32.9}, "LDA against r²SCAN+rVV10": {"on_each_member's_sign": {"agree": 2, "disagree": 1}, "on_each_pair's_order": {"agree": 2, "disagree": 0, "too_close_to_tell": 1}, "mean_difference": -0.215, "mean_absolute_difference_as_percent_of_the_mean_size": 51.1, "mean_absolute_difference_in_changes_between_members_as_percent_of_their_mean_size": 82.2}, "one-shot HSE06 against r²SCAN+rVV10": {"on_each_member's_sign": {"agree": 3, "disagree": 0}, "on_each_pair's_order": {"agree": 2, "disagree": 0, "too_close_to_tell": 1}, "mean_difference": 0.114, "mean_absolute_difference_as_percent_of_the_mean_size": 27.1, "mean_absolute_difference_in_changes_between_members_as_percent_of_their_mean_size": 49.9}}}, {"quantity": "the solution energy in the top layer, against the dopants' and the host's own compounds and free H2O at 0 K, in eV for each atom of the first-named dopant", "methods_and_checks": ["Single points, in VASP unless another code is named, on r²SCAN+rVV10 structures that the learned potential PET-MAD searched, at 0 K with static nuclei. One-shot HSE06 is HSE06's energy and levels on r²SCAN+rVV10's orbitals, without self-consistency. Each member is in the lowest form that was found to keep its phase and its dopants' depth, and their sites in those needn't be alike. r²SCAN+rVV10's segregation energies, against 4 estimated from annealed surfaces (Y in ZrO2 and Al2O3, Ca in MgO and Mg in Al2O3): 143% off on average (our mark is 50%), and 3 are too large in size; 4 of 4 have the right sign. This missed our marks. Their trends across dopants, and the solution energies, are unchecked. A search with twice the effort, from another seed, found a lower form, by over 0.05 eV a cell, in 3 of 35 of the dopants' depths that keep their phase. The largest gain was 1.05 eV a cell, or 70% of their mean solution energy."], "members": [{"member": "1 Al for Zr and 1 interstitial H", "note": "Its record lists doubts. With the dopants in the second layer, it was found to keep its phase only in another form than like films', far above one that doesn't, so no value here counts from there.", "r²SCAN+rVV10": -1.042, "r²SCAN": -1.014, "PBEsol": -0.953, "LDA": -1.079, "one-shot HSE06": -1.047}, {"member": "1 La for Zr and 1 interstitial H", "note": "Its record lists doubts.", "r²SCAN+rVV10": -1.907, "r²SCAN": -1.793, "PBEsol": -1.77, "LDA": -2.132, "one-shot HSE06": -1.785}, {"member": "1 Y for Zr and 1 interstitial H", "note": "Its record lists doubts. With the dopants in the second layer, the H has ended at the top face, so the values there include its own segregation.", "r²SCAN+rVV10": -1.362, "r²SCAN": -1.235, "PBEsol": -1.235, "LDA": -1.548, "one-shot HSE06": -1.222}], "agreement": {"margin": 0.03, "all methods": {"on_each_member's_sign": {"agree": 3, "disagree": 0}, "on_each_pair's_order": {"agree": 3, "disagree": 0}}, "r²SCAN against r²SCAN+rVV10": {"on_each_member's_sign": {"agree": 3, "disagree": 0}, "on_each_pair's_order": {"agree": 3, "disagree": 0}, "mean_difference": 0.0897, "mean_absolute_difference_as_percent_of_the_mean_size": 6.2, "mean_absolute_difference_in_changes_between_members_as_percent_of_their_mean_size": 11.4}, "PBEsol against r²SCAN+rVV10": {"on_each_member's_sign": {"agree": 3, "disagree": 0}, "on_each_pair's_order": {"agree": 3, "disagree": 0}, "mean_difference": 0.118, "mean_absolute_difference_as_percent_of_the_mean_size": 8.2, "mean_absolute_difference_in_changes_between_members_as_percent_of_their_mean_size": 5.5}, "LDA against r²SCAN+rVV10": {"on_each_member's_sign": {"agree": 3, "disagree": 0}, "on_each_pair's_order": {"agree": 3, "disagree": 0}, "mean_difference": -0.149, "mean_absolute_difference_as_percent_of_the_mean_size": 10.4, "mean_absolute_difference_in_changes_between_members_as_percent_of_their_mean_size": 21.7}, "one-shot HSE06 against r²SCAN+rVV10": {"on_each_member's_sign": {"agree": 3, "disagree": 0}, "on_each_pair's_order": {"agree": 3, "disagree": 0}, "mean_difference": 0.0857, "mean_absolute_difference_as_percent_of_the_mean_size": 6.2, "mean_absolute_difference_in_changes_between_members_as_percent_of_their_mean_size": 16.8}}}]}